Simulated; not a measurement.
{"material": "amorphous Si₇₈C₂₂ at 2.225 g/cm³", "family": "covalent amorphous films", "design": {"base": "Si", "second": "C", "second_percent": 22, "third": null, "third_percent": 0, "fourth": null, "fourth_percent": 0, "packing": 92}, "nominal_atomic_percent": {"C": 22.0, "Si": 78.0}, "method": "One cell of this glass, which learned potentials quenched from the melt and DFT then relaxed. One cell's values scatter about the glass's. Springs hindered gas molecules from forming while it was hot, and where there is Si they also hinder any O from bonding to C or H. The density is an input. So fast a quench leaves far more dangling bonds than a real film has, and the composition may really crystallise or unmix. VASP then calculated the cells in r²SCAN+rVV10 at one k-point, without spin. A cell counts as relaxed if no force is over 0.15 eV/Å. A learned potential proposes how the ions follow a strain or a field, and directions in which it slides are pinned. That can leave one cell's modulus a fifth too high. The moduli are Voigt's averages, an upper bound. Neighbours are counted within 0.4 Å of the sum of their covalent radii but not across four-membered rings, and their means are over the atoms other than hydrogen. The mean bond length averages each kind of bond's median, and leaves out bonds to hydrogen. The formation energy is from the elements' crystals and molecules, whose runs had their own cutoff and k-meshes, with no correction. The electrons' responses are plain r²SCAN's. The spectrum is of independent electrons on a finer mesh, with the empty bands raised by HSE06's shift. The index is at 633 nm, from ε∞ in a finite field, with that spectrum's dispersion. A defect's absorption can pull a cell's index below √ε∞.", "check_against_measurements": {"summary": "Against measurements on deposited films, at their measured densities, this method's mean error, and its root-mean-square error in a change, were: Young's modulus 15% high and 31% (9 cases, and 4 with no value); index 31% high and 76% (10 cases, and 7 with no value); dielectric constant κ 4% low and 23% (13 cases, and 1 with no value). Over amorphous materials of all sorts, they were 1% high and 2% for 50 bond lengths, and 1% high and 13% for 53 coordination numbers. The index did no better than predicting no change. No formation energy or thermal conductivity was compared.", "properties": {"Young's modulus": {"bar": "missed, with an error in a change of 31%, against a bar of 22% and 143% for predicting no change", "least_change_taken_as_resolved": "37%"}, "dielectric constant κ": {"bar": "missed, with an error in a change of 23%, against a bar of 15% and 40% for predicting no change", "least_change_taken_as_resolved": "27%"}, "mean bond length": {"bar": "missed, with an error in a change of 2.7% among films, against a bar of 2% and 22% for predicting no change", "least_change_taken_as_resolved": "4%"}, "mean coordination number": {"bar": "missed, with an error in a change of 13% (15% among films), against a bar of 10% and 69% for predicting no change", "least_change_taken_as_resolved": "17%"}}, "failed": {"refractive index": "an error in a change of 76%, against a bar of 3.5% and 18% for predicting no change"}}, "atoms_in_the_cell": {"C": 22, "Si": 78}, "density_g_per_cm3": 2.225, "youngs_modulus_gpa": 118.297, "mean_coordination": 3.86, "mean_bond_length_angstrom": 2.174, "formation_energy_ev_per_atom": 0.29, "pressure_gpa": -4.229, "bulk_modulus_gpa": 61.148, "shear_modulus_gpa": 50.229, "hse06_gap_between_levels_at_gamma_ev": 0.186, "failures": ["It gave no response to a field. Its gap in r²SCAN is under 0.25 eV, which is too narrow for a finite field."], "structure_from_the_learned_potential": {"cubic_cell_side_angstrom": 12.236, "positions_angstrom": {"C": [[8.717, 4.934, 0.825], [4.622, 3.689, 11.778], [9.675, 3.844, 10.69], [2.718, 5.68, 4.935], [2.027, 4.974, 12.054], [3.275, 1.07, 10.632], [10.112, 3.58, 3.616], [11.33, 6.322, 12.023], [0.846, 11.86, 12.172], [8.78, 6.81, 10.299], [11.627, 3.707, 0.988], [11.569, 1.107, 2.307], [1.148, 5.974, 2.375], [10.423, 6.325, 2.587], [10.396, 1.016, 11.525], [0.585, 2.555, 10.679], [3.723, 3.995, 2.546], [10.792, 10.81, 1.604], [0.995, 3.267, 3.767], [11.313, 3.273, 6.317], [2.097, 2.129, 0.954], [12.018, 5.869, 5.157]], "Si": [[12.009, 7.147, 10.489], [10.149, 1.682, 3.487], [5.35, 5.015, 3.028], [8.299, 3.444, 12.035], [11.875, 10.741, 9.096], [4.552, 2.821, 5.871], [12.009, 11.607, 2.89], [7.29, 1.771, 8.806], [4.963, 1.923, 8.145], [2.068, 8.39, 10.423], [0.415, 5.275, 0.712], [1.643, 1.269, 11.577], [10.664, 6.539, 6.29], [8.683, 1.151, 0.095], [8.752, 6.39, 3.493], [10.613, 0.487, 9.623], [6.119, 2.733, 0.105], [4.473, 0.008, 11.677], [11.785, 10.58, 4.959], [3.33, 0.79, 1.568], [0.262, 1.84, 8.982], [4.086, 6.284, 7.776], [0.755, 8.709, 4.268], [0.499, 2.52, 2.027], [4.122, 6.704, 4.124], [1.985, 7.203, 8.112], [8.288, 0.573, 2.354], [6.711, 0.835, 11.046], [3.025, 4.53, 6.431], [5.276, 7.565, 6.181], [2.642, 7.161, 2.034], [1.581, 9.169, 2.141], [4.1, 10.232, 10.306], [0.574, 0.272, 5.932], [3.063, 6.586, 12.007], [9.079, 0.517, 7.761], [5.577, 6.454, 9.604], [9.023, 7.808, 5.226], [0.572, 3.632, 7.446], [10.192, 4.528, 1.987], [10.732, 1.477, 5.988], [3.546, 0.047, 9.034], [1.744, 11.367, 1.599], [10.47, 7.426, 1.074], [8.738, 4.33, 4.724], [7.203, 5.968, 1.485], [6.398, 2.036, 2.541], [1.738, 4.061, 10.422], [8.734, 3.787, 9.015], [9.661, 5.581, 11.446], [9.843, 4.322, 6.905], [3.14, 3.707, 0.736], [9.069, 10.487, 2.37], [6.647, 9.172, 7.473], [7.753, 5.954, 8.963], [3.828, 2.865, 10.187], [1.329, 12.153, 8.133], [7.495, 7.068, 6.818], [2.142, 4.721, 3.412], [10.556, 9.146, 7.739], [8.637, 10.511, 6.975], [11.715, 4.016, 4.68], [11.999, 6.709, 3.481], [6.513, 3.503, 4.42], [0.547, 10.193, 11.219], [9.442, 10.069, 4.776], [4.072, 2.194, 3.28], [0.617, 5.503, 8.951], [11.338, 0.098, 0.618], [1.378, 6.825, 5.668], [11.127, 2.831, 11.501], [5.211, 5.556, 11.748], [8.254, 8.328, 1.07], [11.741, 9.333, 0.947], [6.005, 8.847, 9.737], [2.011, 1.929, 4.69], [10.031, 8.187, 9.768], [8.07, 8.509, 10.974]]}}, "structure_relaxed_by_dft": {"cubic_cell_side_angstrom": 12.236, "positions_angstrom": {"C": [[8.739, 4.962, 0.867], [4.569, 3.661, 11.722], [9.642, 3.846, 10.723], [2.755, 5.699, 4.916], [1.985, 4.972, 12.035], [3.222, 1.05, 10.601], [10.12, 3.565, 3.648], [11.322, 6.323, 12.046], [0.803, 11.861, 12.149], [8.787, 6.81, 10.308], [11.633, 3.69, 1.019], [11.572, 1.101, 2.315], [1.157, 5.965, 2.374], [10.457, 6.31, 2.63], [10.37, 1.018, 11.526], [0.546, 2.57, 10.664], [3.751, 4.011, 2.474], [10.796, 10.799, 1.619], [1.079, 3.239, 3.792], [11.335, 3.255, 6.339], [2.067, 2.122, 0.914], [12.045, 5.86, 5.19]], "Si": [[11.997, 7.129, 10.512], [10.166, 1.662, 3.508], [5.378, 5.044, 2.985], [8.279, 3.478, 12.091], [11.828, 10.757, 9.083], [4.332, 2.761, 5.998], [12.034, 11.604, 2.882], [7.271, 1.777, 8.818], [4.917, 1.909, 8.186], [2.045, 8.442, 10.423], [0.399, 5.266, 0.729], [1.596, 1.27, 11.552], [10.676, 6.521, 6.324], [8.666, 1.174, 0.119], [8.787, 6.353, 3.57], [10.594, 0.516, 9.613], [6.099, 2.767, 0.072], [4.447, 12.236, 11.633], [11.846, 10.573, 4.955], [3.33, 0.75, 1.439], [0.246, 1.864, 8.962], [4.09, 6.397, 7.753], [0.782, 8.707, 4.24], [0.524, 2.501, 2.045], [4.151, 6.721, 4.074], [1.98, 7.263, 8.096], [8.307, 0.55, 2.375], [6.695, 0.843, 11.057], [3.072, 4.644, 6.487], [5.314, 7.592, 6.12], [2.641, 7.169, 1.994], [1.594, 9.175, 2.111], [4.105, 10.214, 10.299], [0.631, 0.267, 5.914], [3.03, 6.57, 11.969], [9.072, 0.521, 7.746], [5.557, 6.438, 9.568], [9.045, 7.794, 5.276], [0.578, 3.685, 7.465], [10.214, 4.517, 2.023], [10.755, 1.453, 5.988], [3.5, 0.019, 9.015], [1.746, 11.362, 1.568], [10.464, 7.426, 1.119], [8.715, 4.281, 4.782], [7.337, 6.042, 1.687], [6.408, 2.022, 2.544], [1.713, 4.057, 10.408], [8.733, 3.783, 9.021], [9.651, 5.586, 11.475], [9.847, 4.3, 6.918], [3.104, 3.709, 0.698], [9.081, 10.463, 2.398], [6.623, 9.202, 7.438], [7.756, 5.95, 8.962], [3.789, 2.831, 10.169], [1.303, 12.162, 8.134], [7.494, 7.08, 6.85], [2.173, 4.716, 3.398], [10.553, 9.112, 7.747], [8.654, 10.502, 6.977], [11.772, 3.993, 4.704], [12.023, 6.707, 3.503], [6.448, 3.503, 4.408], [0.483, 10.199, 11.204], [9.492, 10.05, 4.798], [4.083, 2.137, 3.031], [0.633, 5.556, 8.938], [11.309, 0.1, 0.626], [1.412, 6.843, 5.645], [11.118, 2.838, 11.528], [5.131, 5.534, 11.678], [8.243, 8.344, 1.086], [11.746, 9.313, 0.955], [5.992, 8.807, 9.71], [2.263, 1.923, 4.697], [10.034, 8.211, 9.793], [8.052, 8.494, 10.986]]}}, "run_times": ["melt and quenches on learned NEPs in LAMMPS, and an anneal on PET-MAD-S 1.6, 6 runs (100 atoms): 4,617 to 9,111 s each on 4 vCPUs (AMD EPYC).", "r²SCAN+rVV10 relaxation in VASP, 6 runs (100 atoms): 355 to 2,407 s each on 16 vCPUs (AMD EPYC, Intel Xeon).", "r²SCAN response to a field in VASP, 2 runs (100 atoms): 1,469 to 3,451 s each on 16 vCPUs (AMD EPYC).", "r²SCAN+rVV10 force constants in VASP, 2 runs (100 atoms): 577 to 925 s each on 16 vCPUs (AMD EPYC, Intel Xeon).", "r²SCAN+rVV10 elastic constants in VASP, 6 runs (100 atoms): 899 to 2,067 s each on 16 vCPUs (AMD EPYC, Intel Xeon).", "HSE06 levels in VASP, 4 runs (100 atoms): 111 to 392 s each on 16 vCPUs (AMD EPYC, Intel Xeon).", "r²SCAN optical spectrum in VASP, 4 runs (100 atoms): 552 to 869 s each on 16 vCPUs (AMD EPYC, Intel Xeon).", "r²SCAN response to a field in VASP, with no result, 2 runs: 86 to 92 s each on 16 vCPUs (AMD EPYC)."]}